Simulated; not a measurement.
{"formula": "Cr2(SO4)3", "space_group": "R-3", "property": "relaxed structure and ground state", "method": {"name": "RPBE", "program": "dft", "in_general": "The crystal is relaxed with density functional theory in a plane-wave PAW code, using RPBE, a GGA functional, with spin. DFT starts from a learned potential's guess (PET-MAD or PET-OMat) where that lies near the starting structure, and from the starting structure too where the guess goes far. A few collinear magnetic orders are tried wherever a moment survives, and the relaxation keeps the starting symmetry unless such an order lowers it. All this is at 0 K, for perfectly ordered crystals, without zero-point energy, spin–orbit coupling, a Hubbard U or long-range dispersion forces."}, "values": {"volume_Å3_per_atom": 13.36, "density_g_per_cm3": 2.87, "formation_energy_eV_per_atom": -1.325, "band_gap_eV": 1.75, "least_direct_gap_eV": 1.77, "magnetic_order": "antiferromagnetic", "net_spin_moment_μB_per_formula_unit": 0.0, "largest_atomic_spin_moment_μB": 2.43}, "structure": {"cell": {"a": 8.357, "c": 22.538}, "sites": [["Cr", "6c", 0, 0, 0.1452], ["Cr", "6c", 0, 0, 0.3478], ["S", "18f", 0.0016, 0.2901, 0.7497], ["O", "18f", 0.0138, 0.8055, 0.1928], ["O", "18f", 0.0283, 0.2023, 0.0897], ["O", "18f", 0.0805, 0.2246, 0.7016], ["O", "18f", 0.0787, 0.2251, 0.401]], "relaxed_in": "RPBE", "starting_structure": "a measured one from the Crystallography Open Database", "before_relaxation": {"space_group": "R-3", "cell": {"a": 8.124, "c": 21.944}, "sites": [["Cr", "6c", 0, 0, 0.1439], ["Cr", "6c", 0, 0, 0.3492], ["S", "18f", 0.0023, 0.2908, 0.7493], ["O", "18f", 0.0073, 0.8036, 0.1927], ["O", "18f", 0.0349, 0.2049, 0.0891], ["O", "18f", 0.0824, 0.2252, 0.7009], ["O", "18f", 0.0849, 0.2271, 0.4008]]}}, "measured": ["Measured at an unlisted temperature: a = 8.124 Å and c = 21.944 Å (Zeitschrift für Kristallographie 204, 57, 1993; COD 9011500). The relaxed volume is 8.7% larger. In the measured cell, the relaxed fractional coordinates put every atom within 0.05 Å of its measured place."], "notes_on_the_results": {"notes": ["Relaxed Cr₂(SO₄)₃: space group R-3, 34 atoms in the primitive cell, 13.36 Å³ per atom, 2.87 g/cm³", "Neighbours: Cr1 and Cr2 have 6 O at 1.99 to 2.04 Å [CrO₆ octahedron, angles 84 to 97°]. S has 4 O (3 at 1.49 and 1 at 1.51 Å). O1, O2, O3 and O4 have 1 S at 1.49 to 1.51 Å and 1 Cr at 1.99 to 2.04 Å (S–O–Cr 138 to 151°).", "Formation energy: −1.325 eV per atom, from antiferromagnetic bcc Cr (space group Im-3m), orthorhombic S₈ (space group Fddd) and O₂ molecules.", "Magnetism: antiferromagnetic, with no net moment. Spins are opposed in all of the Cr1–Cr2 pairs at 4.57 Å and in all of the Cr2–Cr2 pairs at 4.87 Å. The spins form alternating (012) layers, 2.5 to 3.6 Å apart. The moments within atomic spheres, whose radii are about 0.4 of each atom's shortest bond and so grow with it, are Cr1 ±2.41, Cr2 ±2.43 μB.", "This is the lowest state found from 19 collinear starts. On the structure relaxed from parallel spins, rougher runs with fewer k-points give the states these energies in meV per Cr, by the share of pairs that are opposed: this order (all of Cr1–Cr2 at 4.57 Å, all of Cr2–Cr2 at 4.87 Å and all of Cr1–Cr1 at 4.92 Å), −3.1; all of Cr1–Cr2 at 4.57 Å, 2/3 of Cr2–Cr2 at 4.87 Å and 2/3 of Cr1–Cr1 at 4.92 Å, −1.6; all of Cr1–Cr2 at 4.57 Å, all of Cr2–Cr2 at 4.87 Å and none of Cr1–Cr1 at 4.92 Å, −1.2; parallel, 0. With the full k-points, and relaxed only where that promised a gain, this state lies 3.1 meV per Cr below parallel spins. Relaxing this order promised next to no gain, so its structure is the one to which the parallel start relaxed. The list leaves out further states, from −0.5 up.", "Band gap (RPBE): 1.75 eV, indirect, from the zone-boundary point k = (0.5, 0, 0.5) to the zone-boundary point k = (0, 0.5, 1). The least direct gap is 1.77 eV, at a point near k = (0, 0.25, 0.36). Here k is in the reciprocal axes of the conventional cell."]}, "run_times": {"this_calculation": ["The learned potential PET-OMat, first guess at the structure, which DFT may not use (34 atoms): 10 s on 4 vCPUs (AMD EPYC).", "RPBE single point, 9 runs (34 atoms): from 9 s (16 k-points, light settings) to 20 s (25 k-points, spin-polarised) on 4 vCPUs (AMD EPYC), summing to 96 s.", "RPBE single point, 14 runs (spin-polarised): from 7 s to 20 s (both of those: 68 atoms, 16 k-points, light settings) on 16 vCPUs, summing to 2.8 min.", "RPBE relaxation (34 atoms, 25 k-points, spin-polarised, 7 steps): 12 s on 16 vCPUs (AMD EPYC).", "RPBE single point with band energies, 2 runs (34 atoms, 98 k-points, spin-polarised): 32 s (bands at 59 k-points) and 1.9 min (bands at 44 k-points) on 16 vCPUs.", "Together these used 94 vCPU-minutes."]}}